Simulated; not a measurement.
{"film": "amorphous In–Zn oxide (In:Zn = 1:1)", "defect": "an oxygen vacancy", "method": "Plane-wave PAW DFT in VASP 6.6.1, with the potentials In_d, Ga_d_GW, Zn, O and H, at 450 eV, in a periodic amorphous cell of about 72 metal atoms, made self-consistent at the one k-point (¼, ¼, ¼). Each run begins with a rough one in PBEsol, which in a charged cell gives a BRMIX warning, as it starts from neutral atoms. Every run is a single point at a structure that r²SCAN relaxed in our DFT code, in a cell that a learned potential had quenched. A defect's structure is a minimum from a search about one site. It needn't be the lowest there, nor its charge the stable one. The cell has one defect for about 100 O, and a uniform background cancels any charge. Its O are matched to the perfect film's by the least movement, which also names any vacant site, and a distance from the defect is from the nearest of that site and its H. The O K edge is the absorption of X-rays by one O's 1s electron, in the dipole approximation, as the mean of three polarisations. The cell is made self-consistent, without spin, with a whole 1s electron or half of one taken from that O and from the cell, in the meta-GGA r²SCAN or LAK. With that density held, the empty levels are found at four special k-points. A line's energy is its level, plus the cost in total energy of the whole hole in the same functional, plus one constant for each method, which puts crystalline ZnO's highest peak at 537.6 eV, the median of seven published spectra, which span 1.1 eV. Lines are Gaussians, 1 eV wide at half height, and there are no vibrations or excitations of a second electron. Everything is for 528 to 548 eV. The edge is where the cross-section first reaches 0.25 Mb, the mean energy is weighted by it, and a peak is a maximum that stands out by 3% of the highest. An initial-state shift is the depth of r²SCAN's 1s level with no hole, less the mean in the perfect cell. For that, the levels of the half of the atoms that lie furthest from the defect are aligned with the perfect cell's. The O is the hydroxyl's, or at a vacancy the one within 4 Å whose level the vacancy changes most, up or down. It's compared with the O at the same site of the perfect film. A film's spectrum would be the mean over all its O. The initial-state shifts aren't corrected for the charged defect's periodic images or background. In, Ga and Zn count as bonded to O within 2.65, 2.35 and 2.5 Å, and to H within 2.45, 2.2 and 2.25, and H to O within 1.3.", "film's_making": "The film is modelled by 7 cubic, periodic and stoichiometric cells of 162 atoms, with no surface and no hydrogen of their own. A learned potential cooled each from a melt, at 10 K/ps from 1,900 to 700 K, at no pressure. 5 more of this film's cells were dropped for beginning to crystallise. r²SCAN relaxed the cells to zero pressure, though a cube keeps a shear stress of about 1 GPa, and aged them: it put a vacancy (neutral, and +2) or a proton at each O, or a hydride beside each metal atom, relaxed, undid that and relaxed again, and kept any form that was over 0.04 eV lower with no O–O or metal–metal bond. A wider search can still find lower ones. A sputtered or ALD film isn't made so, and its structure may differ.", "known_errors": "At three sites in r²SCAN with a whole hole, a 3×3×3 mesh in place of the four k-points changed the cross-section by 1% on average, and moved the edge and peaks by at most 0.1 eV, though a faint peak can come or go. No larger cell was tried, and no second code has repeated a spectrum.", "lab_check": "Six measured peaks of crystalline β-Ga₂O₃, In₂O₃ and Mg(OH)₂ were compared with our nearest ones. On the scale that we had fixed beforehand, from the highest peaks of ZnO and MgO, r²SCAN's with a whole hole were 1.0 eV off on average, or 30% of the peaks' spacing, which misses our bar of 15%. That matched different peaks of MgO, so after seeing the spectra we set the scale here on ZnO alone. On it the miss is 0.5 eV (15%) with a whole hole in either functional, which is no fresh test. Half a hole does as well on the oxides, but gives no separate first peak in the hydroxide. The heights weren't checked, and we found no measured spectrum of a film like these or of a defect.", "series": "O K edges: oxygen vacancies in amorphous In–Zn oxide (In:Zn = 1:1)", "cell": {"name": "cell 4, site 109", "atoms_with_no_defect": "In36 Zn36 O90", "side_Å": 12.76, "film's_density_g/cm³": 6.32}, "charge": "+2", "metals_about_the_vacant_site_in_the_perfect_film": "In4", "atoms_within_4_Å_of_the_defect_or_described_below,_by_their_numbers_in_this_cell,_xyz_in_Å": "the vacant site: 0.00 0.00 0.00; In 32: 1.53 -1.36 0.33; In 20: -0.01 2.25 -0.23; O 126: -2.25 -0.88 0.63; O 156: -0.50 1.73 1.78; O 97: 0.36 -1.44 2.14; In 2: -1.31 -0.06 2.25; O 121: -1.83 1.57 -1.15; In 3: -2.18 -0.49 -1.55; O 82: 2.09 -0.86 -1.60; O 88: -0.49 -0.20 -2.81; Zn 71: 1.25 0.64 -2.70; O 147: 2.78 0.10 1.44; O 86: 0.61 2.58 -2.32; O 110: 1.74 3.15 0.61; O 154: 0.98 -3.48 -0.51; O 145: -2.28 -2.57 -1.29; Zn 69: -3.93 0.26 0.71", "about_this_form": ["The film doesn't go back once this defect is undone, so its changes include a lasting rearrangement."], "O": "atom 156", "is": "the most changed O within 4 Å", "neighbours_(and_how_many_O_each_metal_has)": "Zn at 1.96 Å (4 O), In at 2.03 Å (5 O), In at 2.13 Å (5 O)", "from_the_defect_Å": 2.53, "in_the_perfect_film": "Zn at 2.00 Å (4 O), Zn at 2.04 Å (4 O), In at 2.11 Å (5 O), In at 2.29 Å (5 O)", "moved_from_there_Å": 0.62, "initial-state_shift_in_r²SCAN_eV": 0.11, "of_which_the_change_from_the_perfect_film_eV": -0.31, "absorption_in_the_perfect_film": {"cross-section_in_Mb_at_every_0.5_eV_from_528_eV": {"r²SCAN, whole hole": "0.00 0.00 0.00 0.00 0.00 0.03 0.09 0.22 0.43 0.72 0.94 0.99 0.91 0.79 0.72 0.73 0.73 0.71 0.65 0.59 0.64 0.66 0.57 0.51 0.54 0.56 0.53 0.50 0.47 0.44 0.40 0.37 0.36 0.37 0.35 0.33 0.35 0.36 0.35 0.33 0.35", "r²SCAN, half a hole": "0.00 0.00 0.00 0.00 0.02 0.06 0.14 0.27 0.49 0.76 0.94 0.99 0.95 0.86 0.89 0.87 0.86 0.85 0.79 0.76 0.75 0.72 0.68 0.71 0.74 0.68 0.64 0.62 0.59 0.54 0.47 0.44 0.44 0.42 0.39 0.40 0.42 0.41 0.39 0.38 0.38", "LAK, whole hole": "0.00 0.00 0.00 0.00 0.01 0.04 0.11 0.25 0.47 0.74 0.94 0.97 0.88 0.76 0.68 0.68 0.69 0.69 0.62 0.56 0.60 0.63 0.55 0.50 0.53 0.55 0.51 0.48 0.45 0.43 0.40 0.36 0.35 0.37 0.35 0.33 0.34 0.35 0.34 0.33 0.34"}, "peaks_in_eV_(and_Mb)": {"r²SCAN, whole hole": "533.4 (1.00), 538.3 (0.67), 540.4 (0.57)", "r²SCAN, half a hole": "533.6 (1.00), 535.1 (0.89), 539.9 (0.74), 546.0 (0.42)", "LAK, whole hole": "533.3 (0.98), 538.4 (0.64), 540.3 (0.55)"}, "edge_eV": {"r²SCAN, whole hole": 531.59, "r²SCAN, half a hole": 531.42, "LAK, whole hole": 531.51}, "mean_energy_eV": {"r²SCAN, whole hole": 538.38, "r²SCAN, half a hole": 538.5, "LAK, whole hole": 538.34}}, "absorption_with_the_defect": {"cross-section_in_Mb_at_every_0.5_eV_from_528_eV": {"r²SCAN, whole hole": "0.00 0.00 0.00 0.01 0.05 0.14 0.33 0.53 0.62 0.62 0.60 0.58 0.62 0.64 0.67 0.74 0.81 0.83 0.76 0.68 0.59 0.50 0.47 0.52 0.55 0.50 0.49 0.47 0.45 0.45 0.45 0.41 0.35 0.31 0.29 0.31 0.35 0.35 0.34 0.34 0.34", "r²SCAN, half a hole": "0.00 0.00 0.01 0.04 0.11 0.26 0.41 0.51 0.62 0.68 0.68 0.70 0.69 0.66 0.67 0.78 0.92 0.96 0.95 0.88 0.72 0.61 0.60 0.66 0.66 0.64 0.61 0.57 0.57 0.59 0.56 0.47 0.39 0.33 0.33 0.38 0.40 0.38 0.37 0.36 0.35", "LAK, whole hole": "0.00 0.00 0.00 0.02 0.07 0.17 0.37 0.54 0.59 0.59 0.58 0.58 0.62 0.63 0.66 0.73 0.79 0.81 0.73 0.65 0.57 0.48 0.45 0.50 0.54 0.50 0.48 0.46 0.43 0.43 0.43 0.40 0.34 0.31 0.29 0.31 0.34 0.34 0.34 0.34 0.34"}, "peaks_in_eV_(and_Mb)": {"r²SCAN, whole hole": "532.2 (0.63), 536.4 (0.83), 539.9 (0.55)", "r²SCAN, half a hole": "533.6 (0.71), 536.4 (0.97), 539.7 (0.67), 542.4 (0.59), 545.9 (0.40)", "LAK, whole hole": "536.3 (0.81), 539.9 (0.54)"}, "edge_eV": {"r²SCAN, whole hole": 530.81, "r²SCAN, half a hole": 530.48, "LAK, whole hole": 530.72}, "mean_energy_eV": {"r²SCAN, whole hole": 538.27, "r²SCAN, half a hole": 538.32, "LAK, whole hole": 538.24}}, "change_from_the_perfect_film_eV": {"edge": {"r²SCAN, whole hole": -0.78, "r²SCAN, half a hole": -0.95, "LAK, whole hole": -0.79}, "mean energy": {"r²SCAN, whole hole": -0.11, "r²SCAN, half a hole": -0.18, "LAK, whole hole": -0.1}}, "run_times": ["r²SCAN ground state, with core levels and field gradients, in VASP, 2 runs (161 to 162 atoms): 439 to 668 s each on 16 vCPUs (Intel Xeon).", "r²SCAN single point with a core hole, and its absorption at that density, in VASP, 2 runs (161 to 162 atoms): 1,820 to 1,949 s each on 16 vCPUs (AMD EPYC, Intel Xeon).", "r²SCAN single point with half a core hole, and its absorption at that density, in VASP, 2 runs (161 to 162 atoms): 1,472 to 1,952 s each on 16 vCPUs (Intel Xeon).", "LAK single point with a core hole, and its absorption at that density, in VASP, 2 runs (161 to 162 atoms): 1,898 to 4,312 s each on 16 vCPUs (Intel Xeon).", "LAK ground state, with core levels and field gradients, in VASP, 2 runs (161 to 162 atoms): 811 to 982 s each on 16 vCPUs (AMD EPYC)."]}